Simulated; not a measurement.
{"formula": "Sr2NpZrO6", "space_group": "C2/m", "property": "Mössbauer parameters", "of": {"nucleus": "237Np"}, "method": {"name": "r²SCAN", "program": "dft", "known_error": "In our tests its isomer shifts missed 6 measured ones by 6 mm/s on average, of a range of 92."}, "notes": ["The parameters are for atoms at rest. They are calculated with harder PAW data than usual. Velocities are for the γ ray of 59.54 keV. They are calculated without the U, on the structure and in the magnetic order that r²SCAN+U gave. The coupling is eQVzz, for the ground level's tabulated quadrupole moment Q of +3886 mb (Stone, IAEA, INDC(NDS)-0833, 2021).", "The isomer shift is against NpAl₂, from the density at the nucleus by a straight line that is fitted to the measured shifts of 6 sites. So few sites, of which only one is in a metal, make the known error itself unsure. The one of Np(VI) was missed by 16 mm/s when it was left out of the fit. We haven't compared this nucleus's calculated couplings with measured ones.", "Spin–orbit coupling is left out, which can move the gradients at and beside Np. In our tests it moved some heavy elements' by next to nothing, and Bi's in Bi₂Se₃ by over half.", "The gradients are those of the magnetic state, whose order, uneven filling of the orbitals or slight distortion can give a site a gradient or an asymmetry that the structure's symmetry forbids.", "The remaining notes are on the crystal's structure and ground state.", "The ground state's moments on neptunium are the spins alone, without the orbital moments that spin–orbit coupling brings. The real moments on neptunium, and their order, may be quite different, or they may vanish.", "With spin–orbit coupling a gap in r²SCAN+U is usually too narrow, so it needn't be nearer the real one than the gap without.", "r²SCAN+U can choose the wrong magnetic order, or give one to a crystal that really has none."], "caution": "The crystal's structure or ground state is in some doubt; see the notes after the results.", "structure": {"cell": {"a": 10.244, "b": 5.972, "c": 5.982, "beta": 125.05}, "sites": [["Sr", "4i", 0.2485, 0, 0.7308], ["Np", "2a", 0, 0, 0], ["Zr", "2d", 0, 0.5, 0.5], ["O", "4i", 0.2587, 0, 0.158], ["O", "8j", 0.0572, 0.2559, 0.3162]], "relaxed_in": "r²SCAN+U (U = 1 eV on Np)", "starting_structure": "a calculated one from the Open Quantum Materials Database"}, "values": {"sites": {"Np": {"isomer_shift_mm_per_s": -11, "quadrupole_coupling_mm_per_s": null}}}, "ground_state": {"method": "r²SCAN+U", "program": "dft", "energy_above_hull_meV_per_atom": 26, "magnetic_order": "antiferromagnetic"}, "notes_on_the_results": {"notes": ["At Np the calculation gives a quadrupole coupling eQVzz of −34.72 mm/s, from Vzz = −17.7 at 47° to its shortest bond (to O) and η = 0.31, with Vzz in 10²¹ V/m².", "No quadrupole coupling is given as a value, since the f shell may be partly filled, and this calculation can't be relied on for which of its orbitals are filled.", "No hyperfine field is given, since at Np it usually comes mostly from the 5f electrons' orbital moment, which needs spin–orbit coupling.", "The remaining notes are on the crystal's structure and ground state.", "The electrons with a U may settle in several states, and this is the lowest that a search found in this cell."]}, "run_times": {"this_property": ["r²SCAN single point (20 atoms, 32 k-points, spin-polarised): 83 s on 4 vCPUs (Intel Xeon).", "r²SCAN single point (20 atoms, 147 k-points, spin-polarised): 78 s on 16 vCPUs (Intel Xeon).", "r²SCAN single point with electric field gradients (20 atoms, 147 k-points, spin-polarised, 800 eV cutoff): 1.8 min on 16 vCPUs (Intel Xeon).", "Together these used 54 vCPU-minutes."]}}